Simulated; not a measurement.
{"formula": "SrRuIrAs2", "space_group": "I-4m2", "property": "optical response and colour of a metal", "method": {"name": "r²SCAN", "program": "dft", "known_error": "In our tests on 21 metals, its reflectance near 633 nm missed the measured one by 4 percentage points in the median, but by 19 to 28 in copper, TiN and AuAl₂, and in an earlier test by 38 in VN."}, "notes": ["The spectrum is that of independent particles, without local fields or spin–orbit coupling. The free electrons' damping isn't calculated, but taken as 0.1 eV. The transitions between bands are smeared by 0.1 eV, and their lifetimes, which would smooth peaks and dips, are left out.", "A reflectance is a flat surface's at normal incidence, and the colour is that of its mirror reflection in daylight. They and ε are means over polarisations. The film is free-standing and has that mean ε, and the sunlight is AM1.5G. The sphere is far smaller than the wavelength, and a value for a range is a mean over photon energy.", "The lowest plasmon is taken as the first energy at which ε₁ rises through zero with an ε₂ under 2, or under 5 if that zero is sharp. The strongest peak of energy loss can lie far higher. Over 8 eV ε₁ often grazes zero, so the plasmon can be many eV wide, and another zero could have counted. Its energy hasn't been tested against measurement."], "structure": {"cell": {"a": 4.109, "c": 11.952}, "sites": [["Sr", "2a", 0, 0, 0], ["Ru", "2c", 0, 0.5, 0.25], ["Ir", "2d", 0, 0.5, 0.75], ["As", "4e", 0, 0, 0.3592]], "relaxed_in": "r²SCAN", "starting_structure": "a calculated one from the Open Quantum Materials Database"}, "values": {"unscreened_plasma_energy_of_free_electrons_eV": 3.45, "least_unscreened_plasma_energy_over_polarisations_eV": 2.62, "polarisation_of_plasmon_and_onset": "across c", "lowest_plasmon_eV": 17.31, "interband_onset_eV": null, "reflectance_percent": {"450 nm": 41, "550 nm": 42, "633 nm": 46, "650 nm": 46}, "permittivity_at_633_nm": {"ε1": 5.3, "ε2": 16}, "interband_ε2": {"0.5 eV": 14, "0.75 eV": 6.9, "1 eV": 12, "1.25 eV": 12, "1.5 eV": 18, "2 eV": 16, "3 eV": 11, "5 eV": 7.5}, "colour_CIELAB": {"L*": 71, "a*": 4, "b*": 2, "C*": 5}, "sunlight_absorbed_by_an_opaque_piece_percent": 54, "daylight_through_a_10_nm_film_percent": 32, "width_of_hyperbolic_range_eV": 0.0, "absorption_of_a_small_sphere_in_water_um2_per_um3": {"400 to 700 nm": 16, "700 to 1350 nm": 5.3}, "mean_interband_ε2_from_800_to_2500_nm": 12}, "ground_state": {"method": "r²SCAN", "program": "dft", "energy_above_hull_meV_per_atom": 0, "magnetic_order": "none"}, "notes_on_the_results": {"notes": ["The free electrons' plasma energy is 3.45 eV (3.8 across c and 2.6 along c). The plasmon is given for light polarised across c, where the crystal conducts best. That polarisation's ε₁ first rises through zero at 0.81 eV, but with an ε₂ of 5.7 that is too damped to count as a plasmon. The lowest zero that is sharp, or has little loss, is the plasmon at 17.31 eV. By axis, the lowest plasmons are: none under 8 eV (a zero at 0.81 eV is too damped) across c and 7.36 eV (a zero at 0.73 eV is too damped) along c.", "Up to 8 eV, the mean ε₂ of the transitions between bands has local peaks of 18 at 1.6 eV, 14 at 2.7 eV and 9.6 at 4.7 eV. For light polarised across c, the ε₂ of the transitions between bands is already over 1 at 0.3 eV, the lowest energy that is looked at, so no onset is given. A clear window, in which it stays under 1 just above the plasmon, is looked for only where the plasmon lies under 5 eV.", "At 633 nm, by axis, ε is 7.8 + 20i across c and 0.25 + 8.2i along c. Depending on the polarisation, it reflects 49% across c and 38% along c, a contrast of 11 points.", "Between 0.5 and 5 eV, a small sphere of it in water absorbs with its most prominent peak at 0.77 eV, where its cross-section for each volume is 10 μm² per μm³ and ε is −3.0 + 6.1i for the polarisation that absorbs most. By 5 eV that cross-section has risen further, to 53. The sphere's plasmon needs ε₁ near −3.5 and a small ε₂.", "From 4.69 eV to 5.89 eV, ε₁ is negative for one polarisation and positive for another, and that is the widest of several such stretches. But to count as hyperbolic it has to be larger in size than ε₂ in both, and no such range is 0.05 eV wide. Within that stretch it comes nearest at 4.96 eV, where ε is −1.5 + 7.6i across c and 7.0 + 8.0i along c."]}, "run_times": {"this_property": ["r²SCAN single point with independent-particle optics (5 atoms, 576 k-points, 45 empty bands, k·p interpolation between the k-points): 7.0 min on 4 vCPUs (AMD EPYC)."]}}